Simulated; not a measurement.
{"material": "amorphous Al₂O₃", "defect": "La in place of Al", "method": "These results are calculated by density functional theory, in the hybrid HSE06 unless a key names another functional. The film is modelled by 6 periodic cells, with no surface, which were chosen from 8 for a low energy and a wide gap. First the learned potential PET-MAD-S 1.6 quenched them from the melt at about 60 K/ps, with springs to keep hot anions from pairing. r²SCAN then aged each by keeping whichever of over 100 local disturbances lowered it, and r²SCAN+rVV10 relaxed it to zero stress. Plain r²SCAN then relaxed its atoms once more. Each site is a random Al atom of a cell. The film only relaxes about the defect, and isn't melted or annealed with it, so an impurity that was there during growth may be bonded otherwise. Our plane-wave PAW DFT code relaxed each charge at fixed volume and spin, first in r²SCAN (500 eV) from distorted starts and from the neighbouring charges' structures, and then in HSE06 (450 eV) from the best of those, at the k-point (¼, ¼, ¼), with Γ too for the band edges. Spin–orbit coupling and zero-point motion are left out. Charged cells have Kumagai and Oba's correction, and vertical levels that of Gake et al., both in our own code, with the film's dielectric constants from perturbation theory in r²SCAN, at Γ in one to three of its cells.", "known_error": "In our tests, mostly on vacancies, H and main-group guests in oxides and nitrides, a site's thermodynamic level in HSE06 moved by 0.05 eV in VASP at the same structures (root mean square), by 0.2 in a cell four times as large, and by 0.2 with 60% more starts, which moved a mean of six sites by 0.1. Most hardly moved, and a few by 1 eV or more. Those starts moved HSE06's vertical levels by 0.4 eV, and formation energies in both HSE06 and r²SCAN by 0.2, apart from two sites in Si₃N₄. Where we compared them, HSE06's gaps of such cells lay from about 1.5 eV under measured ones (SiO₂ and AlN) to about 1 over (Nb₂O₅), so whether a level near an edge is in a real film's gap isn't settled.", "check_against_measurements": "In HSE06, eleven vertical levels in amorphous oxides were 0.9 eV from measured absorption, photoemission and detrapping energies (root mean square), which misses our bar of 0.6, though an absorption also has the attraction that these leave out. The error in a change was 1.2 eV, against 2.1 for predicting none. HSE06's thermodynamic levels in two silicate glasses failed against redox potentials in melts: under 80% of pairs were in order, and changes were worse than predicting none. A melt compensates each charge and these cells don't, and the errors follow the defect's charge, by about 1 eV for each unit.", "definitions": "A level is the Fermi level at which two relaxed charges are equal in energy, whatever barrier lies between them. A vertical level keeps the atoms of its first charge, and has no attraction between electron and hole. Each method's edges are its own highest filled and lowest empty levels of the same cell with nothing added. They can be tail states, and they and the film's own traps can lie on the miscoordinated atoms that a fast quench leaves. U is the level at which a charge gains an electron less that at which it loses one. It is given only at sites where every carrier is on or beside the defect, and the spin on the La changes in both steps with no bond between anions made or broken, so its mean needn't be the difference of the mean levels. A carrier counts as spread if under about half of it lies in a sphere of 15 atoms' volume. So small a cell can't hold a shallow, hydrogen-like state. A state with no unpaired electron is spin-restricted. Each method has its own state of each charge, which is the lowest that it found, except that one with a spread carrier has to be 0.7 eV lower to count, and one with a carrier trapped elsewhere 0.5 eV. Charges that weren't tried can be lower, as the film itself can trap further carriers. A bond is any contact within 0.45 Å of the covalent radii's sum that no third atom bridges at over 80°. Formation energies have the Fermi level at the method's own valence edge, and exchange atoms with double hcp La and fcc Al. They leave out what the glass itself gained, where undoing the defect shows a gain. If the La held all the change, its formal valence would be the charge plus 3.", "charges_tried": ["+1", "0", "−1"], "sites": 6, "levels": [{"charges": "+1/0", "above_valence_edge_in_hse06_ev": {"mean": 0.55, "standard_deviation": 0.22, "sites": 6}, "below_conduction_edge_in_hse06_ev": {"mean": 4.91, "standard_deviation": 0.25, "sites": 6}, "above_valence_edge_by_site_in_hse06_ev": [0.5, 0.35, 0.98, 0.53, 0.47, 0.48], "above_valence_edge_where_all_carriers_are_on_or_beside_the_defect_in_hse06_ev": {"mean": 0.62, "standard_deviation": 0.32, "sites": 3}, "above_valence_edge_in_r2scan_ev": {"mean": -0.17, "standard_deviation": 0.21, "sites": 6}, "notes_on_hse06": ["At 3 of the 6 sites a carrier lies mainly on the film's atoms beyond the defect's first neighbours at charge +1, in a trap that the film has anyway or that the defect made.", "At 3 of the 6 sites the spin changes on the atoms beside the La, and hardly on the La itself."]}, {"charges": "0/−1", "above_valence_edge_in_hse06_ev": {"mean": 5.59, "standard_deviation": 0.5, "sites": 6}, "below_conduction_edge_in_hse06_ev": {"mean": -0.13, "standard_deviation": 0.45, "sites": 6}, "above_valence_edge_by_site_in_hse06_ev": [6.21, 6.1, 4.88, 5.48, 5.6, 5.26], "above_valence_edge_where_all_carriers_are_on_or_beside_the_defect_in_hse06_ev": {"mean": 5.97, "standard_deviation": 0.33, "sites": 3}, "above_valence_edge_in_r2scan_ev": {"mean": 4.62, "standard_deviation": 0.5, "sites": 6}, "notes_on_hse06": ["At 4 of the 6 sites it lies above the conduction edge, so charge −1 is at best metastable.", "At 3 of the 6 sites a carrier lies mainly on the film's atoms beyond the defect's first neighbours at charge −1, in a trap that the film has anyway or that the defect made."]}], "vertical_levels": [{"from_charge": "+1", "to_charge": "0", "above_valence_edge_in_hse06_ev": {"mean": 2.59, "standard_deviation": 0.34, "sites": 3}, "below_conduction_edge_in_hse06_ev": {"mean": 2.91, "standard_deviation": 0.37, "sites": 3}, "above_valence_edge_by_site_in_hse06_ev": [null, 2.23, 2.9, 2.65, null, null], "notes_on_hse06": ["At 3 of the 6 sites there is no value, as a carrier lay away from the defect, the orbital nearest the gap wasn't the defect's, the changed state wasn't found on it, or a calculation failed. The mean leaves such sites out."]}, {"from_charge": "−1", "to_charge": "0", "above_valence_edge_in_hse06_ev": {"mean": 3.98, "standard_deviation": 0.7, "sites": 3}, "below_conduction_edge_in_hse06_ev": {"mean": 1.53, "standard_deviation": 0.51, "sites": 3}, "above_valence_edge_by_site_in_hse06_ev": [4.6, 4.12, null, null, 3.23, null], "notes_on_hse06": ["At 3 of the 6 sites there is no value, as a carrier lay away from the defect, the orbital nearest the gap wasn't the defect's, the changed state wasn't found on it, or a calculation failed. The mean leaves such sites out."]}], "states_in_hse06": [{"charge": "+1", "sites_by_where_its_carriers_lie": {"some trapped elsewhere in the film": 3, "on or beside the defect": 3}, "sites_where_it_is_the_lowest_of_the_charges_tried_somewhere_in_the_gap": 6, "sites_by_unpaired_electrons": {"1": 6}, "sites_by_element_with_most_spin": {"O": 6}, "the_guests_spin_and_bonds_are_of": "the 3 of these sites with no carrier elsewhere", "spin_on_the_added_La_where_the_state_has_unpaired_electrons": {"mean": 0.0, "standard_deviation": 0.01, "sites": 3}, "bonds_of_the_added_La": {"O": {"mean_number": 7.7, "mean_length_angstrom": 2.51}}, "formation_energy_in_r2scan_ev": {"mean": 0.67, "standard_deviation": 1.01, "sites": 6}}, {"charge": "0", "sites_where_it_is_the_lowest_of_the_charges_tried_somewhere_in_the_gap": 6, "sites_by_unpaired_electrons": {"0": 6}, "bonds_of_the_added_La": {"O": {"mean_number": 7.5, "mean_length_angstrom": 2.51}}, "formation_energy_in_r2scan_ev": {"mean": 0.5, "standard_deviation": 1.09, "sites": 6}}, {"charge": "−1", "sites_by_where_its_carriers_lie": {"on or beside the defect": 3, "some trapped elsewhere in the film": 3}, "sites_where_it_is_the_lowest_of_the_charges_tried_somewhere_in_the_gap": 2, "sites_by_unpaired_electrons": {"1": 6}, "sites_by_element_with_most_spin": {"Al": 6}, "the_guests_spin_and_bonds_are_of": "the 3 of these sites with no carrier elsewhere", "spin_on_the_added_La_where_the_state_has_unpaired_electrons": {"mean": 0.23, "standard_deviation": 0.02, "sites": 3}, "bonds_of_the_added_La": {"O": {"mean_number": 7.0, "mean_length_angstrom": 2.54}, "Al": {"mean_number": 0.7, "mean_length_angstrom": 2.99}}, "formation_energy_in_r2scan_ev": {"mean": 5.12, "standard_deviation": 1.02, "sites": 6}}], "film": {"cells": 6, "atoms_in_a_cell": {"Al": 44, "O": 66}, "atoms_of_all_its_cells_by_number_of_bonds_in_r2scan": {"Al": {"4": 123, "5": 122, "6": 19}, "O": {"2": 13, "3": 342, "4": 41}}, "density_in_r2scan_rvv10_g_per_cm3": 3.18, "static_dielectric_constant_in_r2scan": 7.95, "electronic_dielectric_constant_in_r2scan": 2.79, "gap_in_hse06_ev": 5.46, "gap_in_r2scan_ev": 4.36, "cells_found_to_trap_one_hole_stably_with_nothing_added_in_hse06": "6 of 6", "level_of_that_hole_above_valence_edge_in_hse06_ev": {"mean": 0.62, "standard_deviation": 0.25, "sites": 6}, "cells_found_to_trap_one_electron_stably_with_nothing_added_in_hse06": "0 of 6"}, "run_times": ["a batch of r²SCAN relaxations in our DFT code, 76 runs (110 atoms): 11 to 647 s each on 16 vCPUs (AMD EPYC, Intel Xeon).", "a batch of r²SCAN single points in our DFT code, 6 runs (110 atoms): 9 to 12 s each on 16 vCPUs (AMD EPYC).", "a batch of HSE06 relaxations in our DFT code, 33 runs (110 atoms): 50 to 1,092 s each on 16 vCPUs (AMD EPYC).", "a batch of HSE06 single points in our DFT code, 11 runs (110 atoms): 19 to 269 s each on 16 vCPUs (AMD EPYC)."]}